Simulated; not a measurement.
{"material": "amorphous SiO₂/largely crystalline HfO₂ with an oxide layer of 75% P and 25% Ta", "family": "dipole layers between amorphous silica and largely crystalline hafnia", "design": {"dopant": "Ta", "codopant": "P", "share": 75}, "added_cations_1e14_per_cm2": {"P": 5.44, "Ta": 1.81}, "method": "Learned potentials made this structure. NEP89 quenched the two films, and PET-MAD relaxed them, and then, with every mass set to 25 u, melted the middle of the stack at 5000 K, held it at 3200 K for 4.5 ps, cooled it to 1400 K in 9 ps and then to 100 K, and relaxed it. r²SCAN at 500 eV (PAW, Γ point, dipole correction) then relaxed it for up to 12 steps, towards 0.12 eV/Å. Atoms tagged 0 stayed where the potentials put them, and those tagged 2 moved as one body. The undoped stacks' and crystalline oxides' values were calculated beforehand in the DFT code, with the same PAW files. A threshold shift is the vacuum step of a blank, which is the same stack with a layer of HfO₂, less this stack's. In trials with P alone, no chain of bonds joined the silica to the hafnia in 3 of 16 cells. The shift of such a cell is that of two separate faces with the oxide between them, and not of a bonded gate stack.", "check_against_measurements": "This method missed its check: for six elements, differences between mean shifts were 0.32 V off, where 0.25 was allowed and predicting no change gives 0.44. That supports a large change's direction, and not its size. The other quantities are unchecked.", "limits": "There is no silicon channel, gate metal or fixed charge, and the layer was put at the interface by hand. The potentials have no explicit long-range electrostatics. PET-MAD's energies favour large dipoles more than r²SCAN's do, so it probably exaggerates differences between layers. The slab's free faces can set its gap. The melt's height is fixed by an assumed volume for each oxide, which the added thickness mostly repeats.", "note": "This is one small glass. Its step scatters from glass to glass by 0.6 to 1.2 V, depending on the layer, so only the mean of many is a prediction. A state's shares are as the DFT code divides it among the atoms, and another division would give other shares.", "zero_of_the_shifts": "The blank only adds HfO₂ to HfO₂, which should shift nothing, yet its vacuum step lies 0.26 ± 0.05 V from that of the stack with no layer, for an unknown cause. So the zero of these shifts is unsure by about that much, and those from the blank were mostly more negative than the measured ones.", "left_out_of_the_mean_because": "the gap was under 0.2 eV", "r2SCAN": {"vacuum_step_hafnia_less_silica_eV": -3.644, "slab_gap_eV": 0.051, "highest_filled_state_shares": {"O": 0.93, "Si": 0.07, "Hf": 0.0, "P": 0.0, "Ta": 0.0}, "lowest_empty_state_shares": {"O": 0.37, "Si": 0.0, "Hf": 0.2, "P": 0.0, "Ta": 0.43}, "threshold_shift_V": 2.305, "largest_force_left_eV_per_angstrom": 0.102, "dopants": {"P": {"effective_coordination_number": 3.87, "oxygen_bond_angstrom": 1.536, "share_of_its_oxygens_on_Si": 0.17, "share_of_its_oxygens_on_Hf": 0.52}, "Ta": {"effective_coordination_number": 6.01, "oxygen_bond_angstrom": 1.999, "share_of_its_oxygens_on_Si": 0.15, "share_of_its_oxygens_on_Hf": 0.54}}, "Si_O_Si_bridges": 43, "oxygens_on_one_Si": 10, "O_O_bonds": 0}, "structure_from_the_learned_potentials": {"cell_angstrom": [10.5, 10.5, 31.0], "elements": "O Si O O O O Si O O O Si O O O Si O O Si O Si O Si O O O Si O Si Si O Si Si O O O O Si O O O O O Si O O O O O Si Si Si Si O O O O O O O O Si O O Si Si Si O O Si O Si O Hf O O O Hf Hf Hf O O O Hf Hf O O O Hf Hf O O Hf O O O O Hf O O Hf Hf Hf O O O O O O Hf O Hf O O O O O Hf O Hf Hf O Hf O Hf O O O O O O Hf O Hf O O O O O Hf Hf O O O O O O P O O O O O O P O O O O P P P Ta O O O O O P Ta O O O", "tags": "1010111101100101101110101000101111011100001000010010101001000001011011002222222111221221121211111221122211222111212121212121212122112212121112111111111111111111111111111111", "positions_angstrom": [[7.328, 3.47, 13.851], [9.276, 6.598, 9.145], [1.354, 10.263, 10.552], [2.996, 5.014, 5.428], [9.346, 0.778, 10.432], [7.98, 10.039, 13.68], [10.344, 5.242, 12.746], [10.341, 10.338, 12.603], [1.563, 6.036, 7.159], [8.464, 6.268, 10.49], [0.222, 0.655, 11.262], [9.256, 2.443, 7.712], [2.486, 1.594, 9.152], [5.34, 9.49, 13.027], [8.118, 1.306, 7.601], [6.916, 10.391, 11.199], [3.956, 5.848, 12.47], [5.619, 5.34, 8.699], [3.662, 0.61, 11.574], [2.822, 0.328, 10.183], [9.042, 1.771, 13.964], [3.418, 9.474, 7.682], [4.052, 2.375, 18.329], [8.483, 7.932, 8.626], [5.532, 1.465, 13.35], [4.455, 5.193, 6.131], [5.246, 6.572, 5.768], [1.819, 4.564, 6.495], [8.674, 2.16, 17.023], [4.248, 5.209, 7.788], [4.411, 0.322, 12.993], [0.932, 3.607, 10.601], [2.359, 7.133, 10.851], [10.236, 4.473, 11.326], [0.328, 7.123, 9.091], [6.69, 5.739, 12.418], [6.92, 9.533, 12.576], [1.342, 5.729, 12.982], [0.644, 3.569, 8.999], [4.739, 2.2, 7.845], [10.146, 8.079, 6.717], [4.772, 8.794, 7.106], [7.948, 6.636, 11.966], [6.522, 4.073, 8.18], [7.016, 1.912, 6.567], [3.622, 9.763, 9.284], [6.17, 6.789, 8.226], [7.434, 2.342, 11.514], [5.922, 2.996, 7.089], [5.887, 7.631, 6.853], [7.765, 1.072, 10.54], [8.675, 8.676, 7.201], [3.284, 0.256, 14.223], [8.685, 10.321, 7.25], [0.843, 2.158, 11.354], [0.257, 4.085, 6.392], [2.465, 3.141, 7.016], [9.228, 6.39, 12.923], [2.119, 8.528, 7.535], [7.323, 1.287, 9.016], [10.026, 3.853, 7.846], [3.101, 0.407, 6.949], [5.366, 3.873, 5.829], [5.28, 5.214, 11.839], [0.922, 7.451, 7.598], [6.387, 2.668, 12.701], [5.246, 3.649, 12.204], [9.201, 5.213, 8.246], [2.473, 5.855, 11.753], [5.327, 5.36, 10.245], [3.167, 1.871, 7.697], [7.318, 8.254, 6.363], [9.796, 2.388, 24.043], [8.441, 9.392, 25.503], [3.19, 5.888, 25.513], [8.441, 5.888, 25.504], [9.809, 5.887, 24.036], [7.14, 4.136, 25.142], [9.809, 9.389, 24.034], [7.547, 5.934, 21.373], [2.385, 0.881, 19.748], [2.283, 9.457, 21.562], [1.894, 7.638, 25.143], [7.146, 7.639, 25.134], [0.939, 5.908, 22.026], [8.382, 0.652, 23.553], [5.991, 2.39, 25.571], [8.907, 2.441, 20.289], [6.081, 7.563, 21.488], [3.133, 4.131, 23.562], [2.538, 3.792, 19.692], [1.886, 0.64, 25.15], [7.836, 0.716, 19.985], [5.06, 9.409, 21.988], [5.061, 5.81, 21.992], [7.47, 9.112, 21.179], [3.731, 9.348, 20.069], [0.739, 2.388, 25.572], [5.662, 4.136, 23.758], [0.816, 1.024, 17.946], [1.136, 4.027, 21.53], [4.557, 5.889, 24.04], [0.413, 4.136, 23.76], [6.001, 5.894, 25.563], [2.005, 7.742, 19.772], [5.128, 3.729, 20.043], [3.145, 7.64, 23.558], [5.66, 0.642, 23.758], [4.544, 2.39, 24.049], [10.276, 2.409, 21.918], [1.167, 0.641, 21.534], [7.547, 3.99, 19.593], [6.002, 9.387, 25.564], [6.542, 5.21, 17.02], [5.672, 7.64, 23.746], [8.773, 3.349, 15.885], [7.139, 0.641, 25.142], [2.331, 2.36, 21.72], [4.556, 9.39, 24.042], [9.053, 9.513, 19.941], [3.182, 2.391, 25.531], [0.973, 7.823, 21.496], [8.383, 4.129, 23.554], [6.375, 4.244, 21.573], [0.749, 5.892, 25.567], [10.241, 9.503, 21.857], [3.19, 9.391, 25.514], [9.81, 7.515, 20.301], [0.413, 0.643, 23.759], [3.132, 0.652, 23.564], [5.91, 3.662, 18.149], [3.115, 9.073, 18.154], [1.888, 4.136, 25.149], [8.433, 2.39, 25.522], [6.927, 9.996, 16.381], [0.423, 7.639, 23.75], [10.114, 4.303, 20.271], [8.396, 7.641, 23.549], [6.477, 0.503, 21.536], [8.831, 5.814, 19.779], [4.902, 7.819, 20.002], [0.749, 9.386, 25.566], [1.707, 2.937, 17.529], [7.388, 2.44, 21.704], [7.397, 7.478, 16.469], [3.835, 4.586, 17.541], [7.484, 6.324, 17.495], [1.055, 9.519, 14.817], [0.689, 9.477, 18.47], [9.195, 8.997, 15.683], [9.845, 4.145, 13.89], [10.343, 0.77, 19.957], [7.437, 8.117, 12.082], [1.916, 0.293, 14.978], [1.378, 7.247, 17.339], [7.108, 2.253, 17.444], [0.953, 1.356, 14.458], [4.963, 0.598, 20.098], [8.767, 3.186, 14.354], [1.764, 8.302, 18.259], [2.947, 3.532, 18.146], [3.815, 2.201, 20.409], [9.61, 2.468, 18.313], [2.303, 4.39, 10.95], [8.501, 9.018, 18.11], [9.655, 0.927, 16.494], [8.916, 5.801, 17.708], [7.984, 9.022, 16.634], [9.755, 10.456, 14.389], [7.104, 6.751, 18.927], [4.907, 2.277, 21.986], [2.15, 0.52, 16.488]]}, "structure_after_r2SCAN": {"cell_angstrom": [10.5, 10.5, 31.0], "elements": "O Si O O O O Si O O O Si O O O Si O O Si O Si O Si O O O Si O Si Si O Si Si O O O O Si O O O O O Si O O O O O Si Si Si Si O O O O O O O O Si O O Si Si Si O O Si O Si O Hf O O O Hf Hf Hf O O O Hf Hf O O O Hf Hf O O Hf O O O O Hf O O Hf Hf Hf O O O O O O Hf O Hf O O O O O Hf O Hf Hf O Hf O Hf O O O O O O Hf O Hf O O O O O Hf Hf O O O O O O P O O O O O O P O O O O P P P Ta O O O O O P Ta O O O", "tags": "1010111101100101101110101000101111011100001000010010101001000001011011002222222111221221121211111221122211222111212121212121212122112212121112111111111111111111111111111111", "positions_angstrom": [[7.276, 3.361, 13.961], [9.276, 6.598, 9.145], [1.345, 10.289, 10.545], [2.996, 5.014, 5.428], [9.385, 0.968, 10.411], [8.0, 9.861, 13.734], [10.338, 5.167, 12.795], [10.292, 10.411, 12.542], [1.563, 6.036, 7.159], [8.473, 6.222, 10.482], [0.257, 0.75, 11.215], [9.256, 2.443, 7.712], [2.486, 1.594, 9.152], [5.385, 9.435, 12.95], [8.118, 1.306, 7.601], [7.065, 10.4, 11.238], [3.944, 5.878, 12.479], [5.619, 5.34, 8.699], [3.693, 0.605, 11.532], [2.817, 0.328, 10.159], [9.002, 1.656, 14.068], [3.418, 9.474, 7.682], [4.5, 2.126, 18.594], [8.483, 7.932, 8.626], [5.532, 1.408, 13.341], [4.455, 5.193, 6.131], [5.246, 6.572, 5.768], [1.819, 4.564, 6.495], [8.867, 2.031, 17.104], [4.248, 5.209, 7.788], [4.45, 0.256, 12.91], [0.962, 3.671, 10.597], [2.032, 7.305, 11.258], [10.216, 4.434, 11.361], [0.328, 7.123, 9.091], [6.685, 5.669, 12.415], [6.97, 9.455, 12.538], [1.344, 5.51, 13.152], [0.644, 3.569, 8.999], [4.739, 2.2, 7.845], [10.146, 8.079, 6.717], [4.772, 8.794, 7.106], [7.952, 6.552, 11.954], [6.522, 4.073, 8.18], [7.016, 1.912, 6.567], [3.622, 9.763, 9.284], [6.17, 6.789, 8.226], [7.392, 2.383, 11.53], [5.922, 2.996, 7.089], [5.887, 7.631, 6.853], [7.792, 1.139, 10.537], [8.675, 8.676, 7.201], [3.322, 0.119, 14.13], [8.685, 10.321, 7.25], [0.949, 2.209, 11.371], [0.257, 4.085, 6.392], [2.465, 3.141, 7.016], [9.21, 6.313, 12.953], [2.119, 8.528, 7.535], [7.323, 1.287, 9.016], [10.026, 3.853, 7.846], [3.101, 0.407, 6.949], [5.366, 3.873, 5.829], [5.234, 5.205, 11.845], [0.922, 7.451, 7.598], [6.337, 2.662, 12.721], [5.183, 3.644, 12.279], [9.201, 5.213, 8.246], [2.395, 5.948, 11.877], [5.311, 5.323, 10.249], [3.167, 1.871, 7.697], [7.318, 8.254, 6.363], [10.668, 2.18, 24.232], [9.313, 9.184, 25.693], [4.063, 5.68, 25.702], [9.313, 5.679, 25.694], [10.681, 5.679, 24.225], [8.012, 3.927, 25.331], [10.681, 9.181, 24.224], [8.275, 5.696, 21.619], [3.111, 0.584, 20.172], [2.886, 9.185, 21.843], [2.766, 7.429, 25.332], [8.018, 7.43, 25.324], [1.378, 5.693, 22.142], [9.255, 0.444, 23.742], [6.863, 2.182, 25.76], [9.494, 2.267, 20.409], [6.742, 7.348, 21.512], [4.005, 3.922, 23.751], [2.998, 3.524, 19.919], [2.758, 0.432, 25.339], [8.449, 0.533, 20.148], [5.759, 9.191, 22.148], [5.787, 5.617, 22.16], [8.128, 8.928, 21.34], [4.296, 9.185, 20.303], [1.611, 2.18, 25.762], [6.534, 3.927, 23.947], [0.988, 0.821, 17.816], [1.709, 3.801, 21.657], [5.429, 5.68, 24.23], [1.285, 3.927, 23.949], [6.873, 5.685, 25.752], [2.536, 7.65, 19.868], [5.621, 3.586, 20.271], [4.017, 7.432, 23.748], [6.533, 0.434, 23.948], [5.417, 2.181, 24.239], [10.927, 2.203, 22.071], [1.784, 0.444, 21.69], [8.071, 3.861, 19.793], [6.874, 9.178, 25.754], [6.749, 5.327, 17.572], [6.544, 7.432, 23.936], [8.805, 3.223, 15.965], [8.012, 0.433, 25.331], [2.964, 2.192, 22.022], [5.428, 9.182, 24.232], [9.672, 9.359, 20.066], [4.054, 2.183, 25.72], [1.539, 7.62, 21.601], [9.256, 3.921, 23.743], [7.036, 4.033, 21.713], [1.622, 5.683, 25.756], [10.883, 9.333, 21.982], [4.062, 9.183, 25.704], [10.395, 7.357, 20.39], [1.285, 0.434, 23.948], [4.004, 0.444, 23.753], [6.232, 3.57, 18.358], [3.681, 9.069, 18.348], [2.76, 3.927, 25.338], [9.305, 2.182, 25.711], [7.254, 10.054, 16.749], [1.296, 7.431, 23.939], [10.709, 4.065, 20.351], [9.268, 7.432, 23.738], [7.126, 0.299, 21.69], [9.439, 5.611, 19.971], [5.353, 7.572, 20.207], [1.621, 9.177, 25.755], [2.11, 2.596, 17.801], [8.083, 2.254, 21.89], [7.565, 7.535, 16.926], [4.166, 4.294, 17.727], [7.787, 6.388, 17.923], [1.078, 9.408, 14.658], [1.206, 9.37, 18.585], [9.308, 8.875, 15.734], [9.767, 4.044, 13.914], [10.963, 0.69, 20.032], [7.448, 8.044, 12.028], [1.962, 0.152, 14.856], [2.035, 7.243, 17.376], [7.36, 2.137, 17.683], [1.024, 1.277, 14.458], [5.61, 0.419, 20.307], [8.726, 3.087, 14.415], [2.357, 8.261, 18.357], [3.356, 3.212, 18.383], [4.419, 1.978, 20.69], [9.9, 2.304, 18.342], [2.279, 4.534, 10.93], [9.034, 9.029, 18.236], [9.825, 0.813, 16.504], [9.207, 5.802, 17.923], [8.286, 9.024, 16.85], [9.773, 10.355, 14.312], [7.666, 6.805, 19.418], [5.636, 2.075, 22.178], [2.25, 0.267, 16.388]]}, "run_times": ["melt and quench of 2 cells with the learned potential PET-MAD, 64 runs (172 atoms): 2,113 to 5,304 s each on 4 vCPUs (AMD EPYC, Intel Xeon).", "r²SCAN relaxation, 128 runs (172 atoms): 117 to 1,075 s each on 16 vCPUs (AMD EPYC, Intel Xeon).", "HSE06 single point, 4 runs (172 atoms): 440 to 732 s each on 16 vCPUs (AMD EPYC, Intel Xeon)."]}